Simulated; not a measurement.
{"formula": "FeRhIr3B3", "space_group": "Pmmm", "property": "Bader charges", "method": {"name": "r²SCAN, with Bader's analysis of the density", "program": "our DFT code", "known_error": "In our tests on over 100 crystals, our DFT code's and VASP's mean charges of an element differed by 0.01 e in the median, and by about 0.3 e at most, in perchlorates, where our DFT code's match a calculation with all the electrons."}, "notes": ["Sites are numbered by element in the order of the structure's list, and are given only where an element's atoms differ by 0.05 e or more.", "A Bader charge is not an oxidation state: in a salt it's usually smaller, and in an alloy it also counts how the atoms share the space.", "Our own script averages the atoms' charges, and gives any maximum of the density on a bond between two like atoms of a non-metal or metalloid to those atoms.", "Electrons between the atoms, as in an electride, count as an atom's unless the density has a maximum there.", "The values leave out spin–orbit coupling.", "The remaining notes are on the crystal's structure and ground state.", "r²SCAN puts the magnetic metals Cr, Fe and Co too low in energy beside many of their compounds, so one that has been made can seem unstable, most of all where that element is among its competing phases.", "r²SCAN can give a metal moments that are too large, or that the real one lacks, and can choose the wrong order."], "caution": "The crystal's structure or ground state is in some doubt; see the notes after the results.", "values": {"mean_charges_e": {"Fe": 0.69, "Rh": -0.38, "Ir": -0.35, "B": 0.25}, "charges_of_unlike_sites_e": {"Fe1": 0.76, "Fe2": 0.63, "Ir1": -0.24, "Ir2": -0.24, "Ir3": -0.57, "B1": 0.25, "B2": 0.29, "B3": 0.2}, "mean_basin_volumes_Å3": {"Fe": 10.9, "Rh": 14.6, "Ir": 15.5, "B": 6.2}}, "structure": {"cell": {"a": 2.781, "b": 2.823, "c": 23.086}, "sites": [["Fe", "1a", 0, 0, 0], ["Fe", "1d", 0.5, 0, 0.5], ["Rh", "2r", 0, 0.5, 0.4199], ["Ir", "2q", 0, 0, 0.3102], ["Ir", "2s", 0.5, 0, 0.1981], ["Ir", "2t", 0.5, 0.5, 0.0841], ["B", "2q", 0, 0, 0.1227], ["B", "2r", 0, 0.5, 0.242], ["B", "2s", 0.5, 0, 0.3792]], "relaxed_in": "r²SCAN", "starting_structure": "a calculated one, made by putting other elements into a structure from the Materials Project or the Crystallography Open Database and relaxing it with the learned potential PET-OMat"}, "ground_state": {"method": "r²SCAN", "program": "our DFT code", "energy_above_hull_meV_per_atom": 20, "magnetic_order": "antiferromagnetic", "kind_of_order_is_decided_in_this_method": false}, "notes_on_the_results": {"notes": ["The remaining notes are on the crystal's structure and ground state.", "The magnetic order is undecided, since the lowest states are too close to rank with confidence."]}, "run_times": {"this_property": ["Our DFT code, r²SCAN single point with Bader charges (32 atoms, 270 k-points, spin-polarised): 4.8 min on 16 vCPUs (AMD EPYC)."]}}